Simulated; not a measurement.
{"formula": "Ni2PtF8", "space_group": "C2/m", "property": "orbital make-up of the electronic states", "method": {"name": "r²SCAN+U (U = 2.4 eV on Ni), with Löwdin's projections of the states", "program": "our DFT code", "known_error": "In our tests on eleven compounds of Cr to Ni, VASP's U, which acts on other orbitals than our DFT code's, gave the d states 1 to 9 points more of the valence edge, in one made the lowest empty state another band's, and moved the d states' centre up by up to 0.4 eV and the anion's p down by up to 0.6 in the five where those were compared, while another choice of orbitals often changes a share by 10 to 60% of itself."}, "notes": ["Our DFT code projects the states on free atoms' orbitals, made orthogonal by Löwdin's method, and our own script averages over energy, so counts and shares are approximate.", "A shell's centre is the mean energy of the middle 80% of its filled states, over all its element's atoms, and its marks are the means around their 10% and 90% points. Its count includes its share of the bonds, so a formally empty shell has one too.", "What a shell has below the lowest energy that is counted, as in the 2s bands of N, O and F, is left out, so its count can be short.", "Energies are from the valence-band top, and states are counted down to −12 eV. A shell may have gaps between its marks, so its centre is a mean and needn't be a level. Weight in a distant band can pull a mark far out, and the centre too.", "The U lowers the filled states of the shell that it acts on and raises the empty ones, so these figures depend on its size.", "The shares of the highest filled and the lowest empty state are means over any states that are degenerate with them. Those within 0.3 eV can differ, since a flatter band nearby can outweigh that state.", "The rest of the states lies in shells that aren't named, such as most elements' outer s, or in no orbital, as between the atoms. Most metals' empty p shells aren't projected on, so their neighbours' counts and shares take in part of that weight.", "These states are calculated without spin–orbit coupling, which would split Pt 5d.", "The remaining notes are on the crystal's structure and ground state.", "In our tests on five chlorides and bromides, the gap in r²SCAN with a U was up to 1.5 eV too narrow. We have tested no fluoride, whose gap may be several eV too narrow.", "With spin–orbit coupling a gap in r²SCAN+U is usually too narrow, so it needn't be nearer the real one than the gap without.", "r²SCAN+U can choose the wrong magnetic order, or give one to a crystal that really has none."], "structure": {"cell": {"a": 9.28, "b": 6.744, "c": 4.144, "beta": 92.19}, "sites": [["Ni", "4i", 0.3834, 0, 0.2309], ["Pt", "2a", 0, 0, 0], ["F", "4i", 0.1735, 0, 0.2765], ["F", "4i", 0.4031, 0, 0.7374], ["F", "8j", 0.1046, 0.2033, 0.7696]], "relaxed_in": "r²SCAN+U (U = 2.4 eV on Ni)", "starting_structure": "a calculated one from the Alexandria database"}, "values": {"filled_shells": {"Ni 3d": {"electrons_per_atom": 8.1, "centre_eV": -2.18, "lower_mark_eV": -5.1, "upper_mark_eV": -0.8}, "Pt 5d": {"electrons_per_atom": 7.4, "centre_eV": -3.16, "lower_mark_eV": -6.8, "upper_mark_eV": -0.1}, "F 2p": {"electrons_per_atom": 5.6, "centre_eV": -3.48, "lower_mark_eV": -6.0, "upper_mark_eV": -1.1}}, "shares_within_0.3_eV_of_the_valence_band_top_percent": {"F 2p": 45, "Pt 5d": 44, "Ni 3d": 10, "the rest": 2}, "shares_within_0.3_eV_of_the_conduction_band_bottom_percent": {"Pt 5d": 53, "F 2p": 32, "Ni 3d": 7, "the rest": 8}, "shares_of_the_highest_filled_state_percent": {"F 2p": 48, "Pt 5d": 40, "Ni 3d": 10, "the rest": 2}, "shares_of_the_lowest_empty_state_percent": {"Pt 5d": 52, "F 2p": 29, "Ni 3d": 10, "the rest": 9}}, "ground_state": {"method": "r²SCAN+U", "program": "our DFT code", "energy_above_hull_meV_per_atom": 67, "magnetic_order": "antiferromagnetic"}, "run_times": {"this_property": ["Our DFT code, r²SCAN+U single point with density of states (22 atoms, 80 k-points, 810-point k-mesh for the density of states, spin-polarised): 7.8 min on 16 vCPUs (AMD EPYC)."]}}